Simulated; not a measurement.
{"what": "Modifying a surface, as before an etch: added Br, on bare Ag(100)", "coverage": "16 Br atoms in the cell, which is 12.0 per nm², or 1 for each (1×1) cell of the unreconstructed face", "series": "The coverage changes, through 1, 4, 8, 12, 16 and 24 in the cell.", "method": "Plane-wave PAW DFT in our DFT code, with a smooth cutoff centred on 570 eV, a Γ-centred 3×3 mesh, a dipole correction, and Gaussian smearing of 0.2 eV, extrapolated to zero. Slabs and gases were relaxed in r²SCAN+rVV10. RPBE and rev-vdW-DF2 are single points on the r²SCAN+rVV10 structures and lattice, and of those only rev-vdW-DF2 has dispersion. The cell keeps the untreated lattice, so a modified layer can be strained. Energies have no zero-point, thermal or spin–orbit terms, and none is a barrier. Each slab's energy had a search for lower electronic states, spin-polarised ones included. Each gas is the lowest of a few shapes, in each functional's own lowest spin, which needn't be the measured ground state.", "starting_surface": "Ag₈₀, over 132.9 Å². The slab was cut from the bulk crystal, with 5 atomic layers. The lowest 2 are held at the bulk's places.", "search": "Basin hopping with short anneals, on the learned potentials PET-MAD-XS and PET-MAD-S (1.6), which have no spin, tried 33,915 structures, with the added atoms on the surface, in its bonds and beneath it. From the lowest, 400 more were tried on another learned potential. The lowest structures on like materials, at a lower coverage (repeated at other sites) and with other added elements were also tried here, first on a learned potential. The surface's own atoms could move, but none was added or lost. A structure didn't count if a molecule had come off, if two like added atoms had bonded, if one lay among the held atoms, or if it stood over 6 Å above the starting top. DFT calculated 20 of them and relaxed 11, with PET-MAD-S choosing the optimiser's steps. DFT ranked them without spin, apart from the few that had a search for lower states. The lowest in this cell needn't be the real surface's form, nor one that it can reach.", "known_errors": "This kind's check against measurements passed for structures, and missed for energies and levels. In r²SCAN+rVV10, 25 bond lengths of adatoms on metals, Si and Ge were off by a mean 1.3% (0.03 Å), and the commonest site was right in all 30 layers, though for I on Ni(100) the lowest structure was a rebuilt one, and not the measured overlayer. It overbound H, O, Cl and I on metals by a mean 12% of the bond to the free atom (0.41 eV in 14 cases, against a mark of 8%), and by 28% in the four with a halogen. On those 14, rev-vdW-DF2 erred by 12% and RPBE by 5%. They take the lowest calculated coverage, which can be below the measured one. In r²SCAN+rVV10, eight changes of a work function, ionisation energy or electron affinity were off by a mean 38% (0.51 eV, against a mark of 25%), and 11 of 12 measured signs were right. The largest error was 87% (2.6 eV), for O on diamond, where the search found a rebuilt layer that the real surface needn't have. Against nine measured enthalpies of reactions among main-group gases, the bare electronic energies were off by a mean 2% (0.16 eV) in r²SCAN+rVV10, 8% in RPBE, 5% in rev-vdW-DF2 and 2% in HSE06. Against four of tungsten's fluorides, which also lack spin–orbit coupling, r²SCAN+rVV10 overbound by a mean 7% (0.9 eV). Removal energies haven't been checked against measurements, and aren't etch rates. They can jump by several eV between coverages, with how well the hole heals. Of about 1,600 whose remaining atoms another calculation also reached, a fifth were over 10% lower with the rest in its lowest known form. RPBE's removal energies can be far below the others'. In one test each on Si, TiN and HfO₂, relaxing the slabs in RPBE at its own volume raised them by 1, 5 and 19% (up to 0.65 eV), which closed under a fifth of that difference. A second search, twice as hard and from another seed, ended over 0.05 eV a cell above or below the first in 3 of 78 plain overlayers, and in 33 of 76 rebuilt layers. Those 33 differed by a median 3% of the mean reaction energy (0.04 eV), and four by over 10%. On the same structures and one k-point, VASP differed from our DFT code by a mean 0.7% in both 173 reaction energies (0.01 eV) and 100 removal energies (0.03 eV). Lower structures can still have been missed. A rebuilt layer's shift of levels depends on the structure that its search ended in, which all the methods share. In 76 such layers a second search moved it by a mean 22% (0.24 eV) in r²SCAN+rVV10, and by up to 2 eV, with a change of sign. It moved 78 plain overlayers' shifts by a mean 4%, and seven of those by 0.05 to 0.5 eV.", "lowest_structure_in_r²SCAN+rVV10": "Back bonds broken in the cell: 57. Added atoms that lie beneath a neighbour: 7. Atoms other than H, N, O, S and halogens that lie over 1.2 Å from the starting places that they best match: 10 Ag (up to 4.9 Å; 10 lifted by over 1.5 Å, and at most 3.2). With so many moved, another matching of the atoms could give far fewer broken and new bonds. New bonds among the surface's own atoms: 9 Ag–Ag.", "reaction_energies_eV (negative is downhill)": [{"reaction": "1/2 Br₂(g) → Br(surface)", "mean_from_the_starting_surface": {"r²SCAN+rVV10": -1.5, "RPBE": -0.83, "rev-vdW-DF2": -1.22}, "methods_on_its_sign": "they agree", "mean_from_12_to_16_in_the_cell": {"r²SCAN+rVV10": -1.24, "RPBE": -0.59, "rev-vdW-DF2": -0.93}}, {"reaction": "Br(g) → Br(surface)", "mean_from_the_starting_surface": {"r²SCAN+rVV10": -2.67, "RPBE": -1.95, "rev-vdW-DF2": -2.46}, "methods_on_its_sign": "they agree"}, {"reaction": "HBr(g) → Br(surface) + 1/2 H₂(g)", "mean_from_the_starting_surface": {"r²SCAN+rVV10": -0.98, "RPBE": -0.35, "rev-vdW-DF2": -0.77}, "methods_on_its_sign": "they agree"}], "taking_off_an_atom": {"about": "The energy to take one atom of the surface into the gas, alone or with ligands from within 5 Å. PET-MAD-S ranked up to 12 unlike atoms that have enough within that reach, mostly with only their own and the nearest others, and DFT relaxed what the easiest of those left behind. That had no further search, so each value is an upper bound on its reaction's energy in this cell. A lone atom was taken from a modified site. Bonds and moves are net changes, since a like atom can drop into the hole. Only these products were tried.", "from_this_surface": [{"leaves_as": "Ag(g)", "its_unpaired_electrons_in_r²SCAN+rVV10": 1, "energy_eV": {"r²SCAN+rVV10": 3.04, "RPBE": 1.83, "rev-vdW-DF2": 2.61}, "methods_on_the_sign": "they agree", "bonds_cut": {"Ag–Ag": 4, "Ag–Br": 4}, "net_bonds_gained_by_the_rest": {"Ag–Br": 2}, "atoms_tried": 9, "largest_move_of_the_rest_Å": 0.66}, {"leaves_as": "AgBr(g)", "its_unpaired_electrons_in_r²SCAN+rVV10": 0, "energy_eV": {"r²SCAN+rVV10": 2.56, "RPBE": 1.21, "rev-vdW-DF2": 2.11}, "methods_on_the_sign": "they agree", "bonds_cut": {"Ag–Ag": 2, "Ag–Br": 5}, "net_bonds_gained_by_the_rest": {"Ag–Ag": 6, "Ag–Br": 3}, "its_ligands": "It had 1 of its 1 ligand already.", "atoms_tried": 9, "largest_move_of_the_rest_Å": 3.38}], "from_the_starting_surface": [{"leaves_as": "Ag(g)", "its_unpaired_electrons_in_r²SCAN+rVV10": 1, "energy_eV": {"r²SCAN+rVV10": 3.69, "RPBE": 2.36, "rev-vdW-DF2": 3.23}, "methods_on_the_sign": "they agree", "bonds_cut": {"Ag–Ag": 8}, "atoms_tried": 1, "largest_move_of_the_rest_Å": 0.04}]}, "the_modified_layer": {"about": "All in r²SCAN+rVV10, as means over each group. For the surface's own atoms, two numbers are the values before and after the modification. Bonds are judged by distance. A back bond joins two of the starting surface's atoms, other than H and terminal groups, and counts as broken once it's 25% longer or another atom has gone into it. ICOHP (more negative for a stronger covalent bond, and not a bond energy) and the bond order ICOBI come from our DFT code's own, still provisional projection, and compare only between bonds of the same elements. Bader's charges are left out where their basins are in doubt. Löwdin's depend on the projection, and show only trends.", "added_atoms": [{"atoms": "6 Br, bonded to 4 Ag", "height_over_those_Å": 0.9, "Bader_charge_e": -0.48, "Löwdin_charge_e": -0.49, "Br–Ag": {"length_Å": 2.765, "range_Å": [2.66, 2.85], "ICOHP_eV": -0.9, "ICOBI": 0.16}}, {"atoms": "4 Br, bonded to 5 Ag, with at least one of those over 0.6 Å above it", "height_over_those_Å": 0.24, "Bader_charge_e": -0.48, "Löwdin_charge_e": -0.5, "Br–Ag": {"length_Å": 2.889, "range_Å": [2.72, 3.17], "ICOHP_eV": -0.61, "ICOBI": 0.1}}, {"atoms": "3 Br, bonded to 3 Ag", "height_over_those_Å": 1.42, "Bader_charge_e": -0.44, "Löwdin_charge_e": -0.45, "Br–Ag": {"length_Å": 2.669, "range_Å": [2.59, 2.71], "ICOHP_eV": -1.2, "ICOBI": 0.23}}, {"atoms": "2 Br, bonded to 6 Ag, with at least one of those over 0.6 Å above it", "height_over_those_Å": 0.6, "Bader_charge_e": -0.47, "Löwdin_charge_e": -0.49, "Br–Ag": {"length_Å": 2.914, "range_Å": [2.77, 3.14], "ICOHP_eV": -0.54, "ICOBI": 0.09}}, {"atoms": "1 Br, bonded to 3 Ag, with at least one of those over 0.6 Å above it", "height_over_those_Å": 1.03, "Bader_charge_e": -0.48, "Löwdin_charge_e": -0.51, "Br–Ag": {"length_Å": 2.756, "ICOHP_eV": -0.82, "ICOBI": 0.13}}], "lowest_and_highest_added_atom_over_the_starting_top_Å": [0.05, 4.24], "mean_distance_to_the_nearest_like_added_atom_Å": {"Br": 3.77}, "the_surface's_atoms": [{"atoms": "14 Ag, bonded to 1 Br of the added atoms", "rise_Å": -0.02, "Bader_charge_e": [0.01, 0.11], "change_of_Löwdin_charge_e": 0.08, "back_bonds_an_atom": {"before": 11.4, "kept": 9.0, "broken": 2.4, "new": {"Ag": 0.3}}, "kept_back_bonds": {"to": "Ag", "length_Å": [2.879, 2.878], "ICOHP_eV": [-0.6, -0.62], "ICOBI": [0.086, 0.093]}}, {"atoms": "4 Ag, bonded to 2 Br of the added atoms", "rise_Å": 0.03, "Bader_charge_e": [0.0, 0.2], "change_of_Löwdin_charge_e": 0.18, "back_bonds_an_atom": {"before": 10.0, "kept": 7.5, "broken": 2.5}, "kept_back_bonds": {"to": "Ag", "length_Å": [2.877, 2.893], "ICOHP_eV": [-0.62, -0.6], "ICOBI": [0.093, 0.097]}}, {"atoms": "2 Ag, bonded to 3 Br of the added atoms", "rise_Å": 0.12, "Bader_charge_e": [-0.02, 0.24], "change_of_Löwdin_charge_e": 0.28, "back_bonds_an_atom": {"before": 8.0, "kept": 6.0, "broken": 2.0, "new": {"Ag": 1.0}}, "kept_back_bonds": {"to": "Ag", "length_Å": [2.866, 2.903], "ICOHP_eV": [-0.62, -0.61], "ICOBI": [0.098, 0.101]}}, {"atoms": "2 lifted Ag, bonded to 3 Br of the added atoms", "rise_Å": 2.03, "Bader_charge_e": [-0.02, 0.34], "change_of_Löwdin_charge_e": 0.43, "back_bonds_an_atom": {"before": 8.0, "kept": 1.0, "broken": 7.0, "new": {"Ag": 4.0}}, "kept_back_bonds": {"to": "Ag", "length_Å": [2.882, 2.826], "ICOHP_eV": [-0.77, -0.6], "ICOBI": [0.125, 0.094]}}, {"atoms": "6 lifted Ag, bonded to 4 Br of the added atoms", "rise_Å": 2.77, "Bader_charge_e": [-0.02, 0.48], "change_of_Löwdin_charge_e": 0.5, "back_bonds_an_atom": {"before": 8.0, "kept": 1.5, "broken": 6.5, "new": {"Ag": 0.7}}, "kept_back_bonds": {"to": "Ag", "length_Å": [2.883, 3.047], "ICOHP_eV": [-0.77, -0.37], "ICOBI": [0.125, 0.057]}}, {"atoms": "2 lifted Ag, bonded to 5 Br of the added atoms", "rise_Å": 2.77, "Bader_charge_e": [-0.02, 0.5], "change_of_Löwdin_charge_e": 0.51, "back_bonds_an_atom": {"before": 8.0, "kept": 1.5, "broken": 6.5}, "kept_back_bonds": {"to": "Ag", "length_Å": [2.882, 3.136], "ICOHP_eV": [-0.77, -0.34], "ICOBI": [0.125, 0.054]}}], "broken_back_bonds_in_the_cell": 57}, "levels_eV": {"work_function_before_and_after": {"r²SCAN+rVV10": [4.28, 5.59], "RPBE": [4.05, 5.3], "rev-vdW-DF2": [4.53, 5.63]}, "its_change": {"r²SCAN+rVV10": 1.32, "RPBE": 1.25, "rev-vdW-DF2": 1.1}}, "other_structures": {"others_that_r²SCAN+rVV10_relaxed_to_within_0.01_to_0.2_eV_a_cell": 2, "some_with_other_sites_or_bonds (which needn't be the next lowest)": [{"r²SCAN+rVV10_energy_above_this_one_eV_a_cell": 0.13, "added_atoms": "5 Br bonded to 5 Ag, with at least one of those over 0.6 Å above it; 4 Br bonded to 4 Ag; 3 Br bonded to 3 Ag; 2 Br bonded to 5 Ag; 1 Br bonded to 4 Ag, with at least one of those over 0.6 Å above it; 1 Br bonded to 6 Ag, with at least one of those over 0.6 Å above it. Broken bonds of the surface's own: 56. New ones: 10."}]}, "structure": {"about": "Relaxed in r²SCAN+rVV10, in Cartesian Å, and without its 48 deepest atoms.", "cell": [[11.53, 0.0, 0.0], [0.0, 11.53, 0.0], [0.0, 0.0, 28.0]], "added": ["Br 8.58 5.31 14.36", "Br 8.58 9.10 14.36", "Br 0.11 1.44 14.32", "Br 7.65 1.44 14.26", "Br 4.67 7.21 13.84", "Br 4.25 11.01 12.83", "Br 4.25 3.41 12.82", "Br 0.60 9.20 12.78", "Br 0.60 5.21 12.78", "Br 6.91 9.07 10.69", "Br 6.91 5.34 10.68", "Br 9.97 3.38 10.43", "Br 9.97 11.03 10.43", "Br 1.78 1.44 10.41", "Br 6.21 1.44 10.31", "Br 10.10 7.21 10.17"], "others": ["Ag 10.08 3.35 13.37", "Ag 10.08 11.07 13.36", "Ag 2.40 1.44 13.12", "Ag 10.10 7.21 12.96", "Ag 6.97 3.67 12.89", "Ag 6.97 10.75 12.88", "Ag 7.17 7.20 12.83", "Ag 3.14 5.79 12.15", "Ag 3.14 8.62 12.15", "Ag 8.59 1.44 11.76", "Ag 1.45 10.07 10.24", "Ag 1.45 4.34 10.24", "Ag 1.55 7.21 10.22", "Ag 4.34 10.19 10.13", "Ag 4.34 4.22 10.13", "Ag 4.44 7.21 10.10", "Ag 2.90 8.67 8.18", "Ag 2.90 5.74 8.18", "Ag 8.63 5.74 8.17", "Ag 8.63 8.67 8.17", "Ag 0.06 5.75 8.12", "Ag 0.06 8.67 8.12", "Ag 0.01 2.89 8.12", "Ag 0.01 11.53 8.12", "Ag 2.88 2.90 8.12", "Ag 2.88 11.51 8.12", "Ag 8.61 2.87 8.09", "Ag 8.61 0.01 8.09", "Ag 5.76 5.76 8.06", "Ag 5.76 8.65 8.06", "Ag 5.75 2.91 8.05", "Ag 5.75 11.50 8.05"]}, "run_times": ["r²SCAN+rVV10 relaxation of the starting surface in our DFT code, with other functionals' single points (80 atoms): 1,541 s on 16 vCPUs (AMD EPYC).", "r²SCAN+rVV10 relaxations of a gas in our DFT code, with other functionals' single points, 6 runs (1 to 2 atoms): 29 to 625 s each on 8 vCPUs (AMD EPYC).", "relaxations with the treatment undone, on the learned potential PET-MAD-S (1.6): 38 s on 32 vCPUs (Intel Xeon).", "r²SCAN+rVV10 relaxations of the surfaces that products leave behind, in our DFT code, with other functionals' single points, 2 runs (79 to 94 atoms): 731 to 2,563 s each on 32 vCPUs (AMD EPYC).", "basin hopping on the learned potentials PET-MAD-XS and PET-MAD-S (1.6), 2 runs (96 atoms): 2,565 to 3,001 s each on 16 vCPUs (AMD EPYC).", "random changes to structures, with no calculation, 2 runs: 6 s each on 4 vCPUs (AMD EPYC).", "relaxations with a learned potential, and not DFT, 9 runs (96 atoms): 2 to 17 s each on one shared H100.", "r²SCAN+rVV10 relaxations of a coverage's candidates in our DFT code, with other functionals' single points (96 atoms): 5,747 s on 32 vCPUs (AMD EPYC)."]}